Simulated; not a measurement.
{"series": "Responses to fields and strains: ZrO2 with 4 X on cation sites and 1 cation vacancy, in a cell of 32 formula units, stress-free", "what_changes": "the element X", "about": "These values are gathered from the members' own records, and the series may have further members that aren't given here. A pair of members is compared in the methods that have both. The methods disagree on it if two put it in opposite orders, each by more than any stated margin, and it's otherwise too close to tell if one is within that margin. Signs are counted likewise. A percentage is null where the mean size is within the margin. Agreement between methods doesn't show that they're right.", "quantities": [{"quantity": "the polar phase's mean static permittivity", "methods_and_checks": ["DFT, for one domain at 0 K, from structures that the learned potential PET-MAD proposed. Each functional has its own relaxations. Against measurements, the static permittivity of stress-free cells in r²SCAN+rVV10 had errors of −31 to +145% (8 values) in HfO2 and its alloys and −11 to +27% (6 values) in ZrO2 and its alloys."], "members": [{"member": "Nb", "r²SCAN+rVV10": 27.5, "r²SCAN": 28.3, "PBEsol": 28.9, "LDA": 25.4, "HSE06": 27.5}, {"member": "Ta", "r²SCAN+rVV10": 26.4, "r²SCAN": 27.8, "PBEsol": 27.7, "LDA": 25.8, "HSE06": 27.0}, {"member": "V", "note": "In HSE06 the polar cell lies 26% of the way from the pure phase to the tetragonal phase, so its piezoelectric constants can be far from an undistorted one's.", "r²SCAN+rVV10": 30.3, "r²SCAN": 30.9, "PBEsol": 31.1, "LDA": 30.1, "HSE06": 33.9}], "agreement": {"margin": 0.3, "all methods": {"on_each_member's_sign": {"agree": 3, "disagree": 0}, "on_each_pair's_order": {"agree": 2, "disagree": 1}}, "r²SCAN against r²SCAN+rVV10": {"on_each_member's_sign": {"agree": 3, "disagree": 0}, "on_each_pair's_order": {"agree": 3, "disagree": 0}, "mean_difference": 0.933, "mean_absolute_difference_as_percent_of_the_mean_size": 3.3, "mean_absolute_difference_in_changes_between_members_as_percent_of_their_mean_size": 20.5}, "PBEsol against r²SCAN+rVV10": {"on_each_member's_sign": {"agree": 3, "disagree": 0}, "on_each_pair's_order": {"agree": 3, "disagree": 0}, "mean_difference": 1.17, "mean_absolute_difference_as_percent_of_the_mean_size": 4.2, "mean_absolute_difference_in_changes_between_members_as_percent_of_their_mean_size": 15.4}, "LDA against r²SCAN+rVV10": {"on_each_member's_sign": {"agree": 3, "disagree": 0}, "on_each_pair's_order": {"agree": 2, "disagree": 1}, "mean_difference": -0.967, "mean_absolute_difference_as_percent_of_the_mean_size": 3.4, "mean_absolute_difference_in_changes_between_members_as_percent_of_their_mean_size": 48.7}, "HSE06 against r²SCAN+rVV10": {"on_each_member's_sign": {"agree": 3, "disagree": 0}, "on_each_pair's_order": {"agree": 3, "disagree": 0}, "mean_difference": 1.4, "mean_absolute_difference_as_percent_of_the_mean_size": 5.0, "mean_absolute_difference_in_changes_between_members_as_percent_of_their_mean_size": 92.3}}}, {"quantity": "the polar phase's e33, in C/m²", "methods_and_checks": ["DFT, for one domain at 0 K, from structures that the learned potential PET-MAD proposed. Each functional has its own relaxations. Signs are for an axis along the polarisation, as counted from the fluorite structure. This quantity wasn't checked against measurements in HfO2 or ZrO2."], "members": [{"member": "Nb", "r²SCAN+rVV10": -2.18, "r²SCAN": -1.86, "PBEsol": -2.15, "LDA": -1.67, "HSE06": -1.92}, {"member": "Ta", "r²SCAN+rVV10": -1.91, "r²SCAN": -1.87, "PBEsol": -1.77, "LDA": -2.03, "HSE06": -1.85}, {"member": "V", "note": "In HSE06 the polar cell lies 26% of the way from the pure phase to the tetragonal phase, so its piezoelectric constants can be far from an undistorted one's.", "r²SCAN+rVV10": -1.43, "r²SCAN": -1.37, "PBEsol": -1.42, "LDA": -1.76, "HSE06": -2.15}], "agreement": {"margin": 0.015, "all methods": {"on_each_member's_sign": {"agree": 3, "disagree": 0}, "on_each_pair's_order": {"agree": 0, "disagree": 3}}, "r²SCAN against r²SCAN+rVV10": {"on_each_member's_sign": {"agree": 3, "disagree": 0}, "on_each_pair's_order": {"agree": 2, "disagree": 0, "too_close_to_tell": 1}, "mean_difference": 0.14, "mean_absolute_difference_as_percent_of_the_mean_size": 7.6, "mean_absolute_difference_in_changes_between_members_as_percent_of_their_mean_size": 37.3}, "PBEsol against r²SCAN+rVV10": {"on_each_member's_sign": {"agree": 3, "disagree": 0}, "on_each_pair's_order": {"agree": 3, "disagree": 0}, "mean_difference": 0.06, "mean_absolute_difference_as_percent_of_the_mean_size": 3.3, "mean_absolute_difference_in_changes_between_members_as_percent_of_their_mean_size": 17.3}, "LDA against r²SCAN+rVV10": {"on_each_member's_sign": {"agree": 3, "disagree": 0}, "on_each_pair's_order": {"agree": 1, "disagree": 2}, "mean_difference": 0.02, "mean_absolute_difference_as_percent_of_the_mean_size": 17.4, "mean_absolute_difference_in_changes_between_members_as_percent_of_their_mean_size": 112.0}, "HSE06 against r²SCAN+rVV10": {"on_each_member's_sign": {"agree": 3, "disagree": 0}, "on_each_pair's_order": {"agree": 1, "disagree": 2}, "mean_difference": -0.133, "mean_absolute_difference_as_percent_of_the_mean_size": 18.8, "mean_absolute_difference_in_changes_between_members_as_percent_of_their_mean_size": 130.7}}}, {"quantity": "the polar phase's d33 with its plane clamped, in pm/V", "methods_and_checks": ["DFT, for one domain at 0 K, from structures that the learned potential PET-MAD proposed. Each functional has its own relaxations. Signs are for an axis along the polarisation, as counted from the fluorite structure. This quantity wasn't checked against measurements in HfO2 or ZrO2."], "members": [{"member": "Nb", "r²SCAN+rVV10": -7.29, "r²SCAN": -5.91, "PBEsol": -7.7, "LDA": -5.05, "HSE06": -6.11}, {"member": "Ta", "r²SCAN+rVV10": -5.69, "r²SCAN": -5.59, "PBEsol": -5.46, "LDA": -6.18, "HSE06": -5.38}, {"member": "V", "note": "In HSE06 the polar cell lies 26% of the way from the pure phase to the tetragonal phase, so its piezoelectric constants can be far from an undistorted one's. The polar phase's softest strain has a modulus of 49 GPa in r²SCAN+rVV10, 44 GPa in r²SCAN, 46 GPa in PBEsol, 50 GPa in LDA and 28 GPa in HSE06, so the constants d that involve it are uncertain.", "r²SCAN+rVV10": -4.36, "r²SCAN": -4.3, "PBEsol": -4.63, "LDA": -5.34, "HSE06": -7.54}], "agreement": {"margin": 0.05, "all methods": {"on_each_member's_sign": {"agree": 3, "disagree": 0}, "on_each_pair's_order": {"agree": 0, "disagree": 3}}, "r²SCAN against r²SCAN+rVV10": {"on_each_member's_sign": {"agree": 3, "disagree": 0}, "on_each_pair's_order": {"agree": 3, "disagree": 0}, "mean_difference": 0.513, "mean_absolute_difference_as_percent_of_the_mean_size": 8.9, "mean_absolute_difference_in_changes_between_members_as_percent_of_their_mean_size": 45.1}, "PBEsol against r²SCAN+rVV10": {"on_each_member's_sign": {"agree": 3, "disagree": 0}, "on_each_pair's_order": {"agree": 3, "disagree": 0}, "mean_difference": -0.15, "mean_absolute_difference_as_percent_of_the_mean_size": 5.2, "mean_absolute_difference_in_changes_between_members_as_percent_of_their_mean_size": 21.8}, "LDA against r²SCAN+rVV10": {"on_each_member's_sign": {"agree": 3, "disagree": 0}, "on_each_pair's_order": {"agree": 1, "disagree": 2}, "mean_difference": 0.257, "mean_absolute_difference_as_percent_of_the_mean_size": 21.4, "mean_absolute_difference_in_changes_between_members_as_percent_of_their_mean_size": 109.9}, "HSE06 against r²SCAN+rVV10": {"on_each_member's_sign": {"agree": 3, "disagree": 0}, "on_each_pair's_order": {"agree": 1, "disagree": 2}, "mean_difference": -0.563, "mean_absolute_difference_as_percent_of_the_mean_size": 26.9, "mean_absolute_difference_in_changes_between_members_as_percent_of_their_mean_size": 148.8}}}, {"quantity": "the tetragonal phase's mean static permittivity", "methods_and_checks": ["DFT, for one domain at 0 K, from structures that the learned potential PET-MAD proposed. Each functional has its own relaxations. Against measurements, the static permittivity of stress-free cells in r²SCAN+rVV10 had errors of −31 to +145% (8 values) in HfO2 and its alloys and −11 to +27% (6 values) in ZrO2 and its alloys."], "members": [{"member": "Nb", "note": "In r²SCAN+rVV10, r²SCAN, PBEsol and HSE06 the tetragonal cell has distorted with the cell's own period, and only 63 to 78% of the Hf and Zr that could have eight bonds keep them. That can halve its permittivity.", "r²SCAN+rVV10": 47.7, "r²SCAN": 49.4, "PBEsol": 50.9, "LDA": 46.3, "HSE06": 41.9}, {"member": "Ta", "note": "In every method the tetragonal cell has distorted with the cell's own period, and only 52 to 74% of the Hf and Zr that could have eight bonds keep them. That can halve its permittivity. The tetragonal phase's atoms moved further after its cell was relaxed, which leaves a stress of 0.5 GPa in PBEsol.", "r²SCAN+rVV10": 44.5, "r²SCAN": 41.1, "PBEsol": 39.2, "LDA": 37.2, "HSE06": 37.4}, {"member": "V", "note": "In every method the tetragonal cell has distorted with the cell's own period, and only 41 to 44% of the Hf and Zr that could have eight bonds keep them. That can halve its permittivity.", "r²SCAN+rVV10": 30.3, "r²SCAN": 31.2, "PBEsol": 32.1, "LDA": 30.5, "HSE06": 30.8}], "agreement": {"margin": 0.4, "all methods": {"on_each_member's_sign": {"agree": 3, "disagree": 0}, "on_each_pair's_order": {"agree": 3, "disagree": 0}}, "r²SCAN against r²SCAN+rVV10": {"on_each_member's_sign": {"agree": 3, "disagree": 0}, "on_each_pair's_order": {"agree": 3, "disagree": 0}, "mean_difference": -0.267, "mean_absolute_difference_as_percent_of_the_mean_size": 4.9, "mean_absolute_difference_in_changes_between_members_as_percent_of_their_mean_size": 29.3}, "PBEsol against r²SCAN+rVV10": {"on_each_member's_sign": {"agree": 3, "disagree": 0}, "on_each_pair's_order": {"agree": 3, "disagree": 0}, "mean_difference": -0.1, "mean_absolute_difference_as_percent_of_the_mean_size": 8.4, "mean_absolute_difference_in_changes_between_members_as_percent_of_their_mean_size": 48.9}, "LDA against r²SCAN+rVV10": {"on_each_member's_sign": {"agree": 3, "disagree": 0}, "on_each_pair's_order": {"agree": 3, "disagree": 0}, "mean_difference": -2.83, "mean_absolute_difference_as_percent_of_the_mean_size": 7.3, "mean_absolute_difference_in_changes_between_members_as_percent_of_their_mean_size": 43.1}, "HSE06 against r²SCAN+rVV10": {"on_each_member's_sign": {"agree": 3, "disagree": 0}, "on_each_pair's_order": {"agree": 3, "disagree": 0}, "mean_difference": -4.13, "mean_absolute_difference_as_percent_of_the_mean_size": 10.9, "mean_absolute_difference_in_changes_between_members_as_percent_of_their_mean_size": 43.7}}}, {"quantity": "the monoclinic phase's mean static permittivity", "methods_and_checks": ["DFT, for one domain at 0 K, from structures that the learned potential PET-MAD proposed. Each functional has its own relaxations. Against measurements, the static permittivity of stress-free cells in r²SCAN+rVV10 had errors of −31 to +145% (8 values) in HfO2 and its alloys and −11 to +27% (6 values) in ZrO2 and its alloys."], "members": [{"member": "Nb", "r²SCAN+rVV10": 21.0, "r²SCAN": 21.4, "PBEsol": 21.8, "LDA": 20.5, "HSE06": 20.7}, {"member": "Ta", "r²SCAN+rVV10": 20.4, "r²SCAN": 20.9, "PBEsol": 21.2, "LDA": 20.0, "HSE06": 20.2}, {"member": "V", "r²SCAN+rVV10": 21.6, "r²SCAN": 22.2, "PBEsol": 22.7, "LDA": 21.3, "HSE06": 21.7}], "agreement": {"margin": 0.2, "all methods": {"on_each_member's_sign": {"agree": 3, "disagree": 0}, "on_each_pair's_order": {"agree": 3, "disagree": 0}}, "r²SCAN against r²SCAN+rVV10": {"on_each_member's_sign": {"agree": 3, "disagree": 0}, "on_each_pair's_order": {"agree": 3, "disagree": 0}, "mean_difference": 0.5, "mean_absolute_difference_as_percent_of_the_mean_size": 2.4, "mean_absolute_difference_in_changes_between_members_as_percent_of_their_mean_size": 16.7}, "PBEsol against r²SCAN+rVV10": {"on_each_member's_sign": {"agree": 3, "disagree": 0}, "on_each_pair's_order": {"agree": 3, "disagree": 0}, "mean_difference": 0.9, "mean_absolute_difference_as_percent_of_the_mean_size": 4.3, "mean_absolute_difference_in_changes_between_members_as_percent_of_their_mean_size": 25.0}, "LDA against r²SCAN+rVV10": {"on_each_member's_sign": {"agree": 3, "disagree": 0}, "on_each_pair's_order": {"agree": 3, "disagree": 0}, "mean_difference": -0.4, "mean_absolute_difference_as_percent_of_the_mean_size": 1.9, "mean_absolute_difference_in_changes_between_members_as_percent_of_their_mean_size": 16.7}, "HSE06 against r²SCAN+rVV10": {"on_each_member's_sign": {"agree": 3, "disagree": 0}, "on_each_pair's_order": {"agree": 3, "disagree": 0}, "mean_difference": -0.133, "mean_absolute_difference_as_percent_of_the_mean_size": 1.0, "mean_absolute_difference_in_changes_between_members_as_percent_of_their_mean_size": 33.3}}}]}